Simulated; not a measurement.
{"series": "Wet etching by HF, with 3 further water molecules: Si–OSiH₃, with OH or CH₃ on the centre", "what_changes": "the number of CH₃ groups on the centre", "about": "These values are gathered from the members' own records, and the series may have further members that aren't given here. A pair of members is compared in the methods that have both. The methods disagree on it if two put it in opposite orders, each by more than any stated margin, and it's otherwise too close to tell if one is within that margin. Signs are counted likewise. A percentage is null where the mean size is within the margin. Agreement between methods doesn't show that they're right.", "quantities": [{"quantity": "the free-energy barrier at 25 °C, in kJ/mol, as the largest rise from the separate reactants, their complex or an intermediate", "methods_and_checks": ["Each cluster is a free molecule, whose name gives the bond that breaks after a dash, or as atoms 1 and 2 of its SMILES, and one step's rate isn't a film's etch rate. The functionals' values are def2-TZVPD single points by PySCF 2.15.1, in SMD water unless another continuum is named, on B3LYP-D4's structures, which a learned potential proposed, and with B3LYP-D4's vibrations. Any CCSD(T) is Psi4 1.11's DLPNO, with MP2's correction to the basis limit and ωB97M-V's solvation. The separate reactants are the cluster alone, and the etchant with its waters, each at 1 mol/L but for water, which is pure. Every method's barrier is along the path whose top is the lowest found by ωB97M-V, though it may start from a minimum beside that path, and every method's highest free energy is on that same path, which needn't be the lowest by the other methods. These calculations missed their check against measurements. ωB97M-V's barriers are 13 kJ/mol (17%) off on average for molecules in water, and order 49 of 53 clearly different pairs rightly, but its differences are about as far off as the measured ones are large. Against films' etch rates it's 27 kJ/mol (30%) off for Si, Ge and their compounds, and 44 (54%) too low for metals' oxides. It orders only 24 of 35 clear pairs of films rightly, and wrongly makes nitride faster than silica in dilute HF, and Ge slower than Si in H₂O₂."], "members": [{"member": "Si(OH)₃–OSiH₃", "note": "Associative.", "ωB97M-V": 56.7, "PBE0-D3(BJ)": 58.3, "r²SCAN-D4": 49.1, "LC-ωPBE-D3(BJ)": 59.0, "CCSD(T)": 66.8, "ωB97M-V in C-PCM": 67.5}, {"member": "Si(CH₃)(OH)₂–OSiH₃", "note": "Associative.", "ωB97M-V": 71.5, "PBE0-D3(BJ)": 73.4, "r²SCAN-D4": 64.2, "LC-ωPBE-D3(BJ)": 76.1, "CCSD(T)": 80.8, "ωB97M-V in C-PCM": 76.5}, {"member": "Si(CH₃)₂(OH)–OSiH₃", "note": "Associative.", "ωB97M-V": 82.6, "PBE0-D3(BJ)": 84.2, "r²SCAN-D4": 73.8, "LC-ωPBE-D3(BJ)": 85.0, "CCSD(T)": 93.3, "ωB97M-V in C-PCM": 95.1}, {"member": "Si(CH₃)₃–OSiH₃", "note": "Associative.", "ωB97M-V": 106.4, "PBE0-D3(BJ)": 111.9, "r²SCAN-D4": 102.2, "LC-ωPBE-D3(BJ)": 111.0, "CCSD(T)": 120.6, "ωB97M-V in C-PCM": 121.8}], "agreement": {"margin": 4.0, "all methods": {"on_each_member's_sign": {"agree": 4, "disagree": 0}, "on_each_pair's_order": {"agree": 6, "disagree": 0}}, "PBE0-D3(BJ) against ωB97M-V": {"on_each_member's_sign": {"agree": 4, "disagree": 0}, "on_each_pair's_order": {"agree": 6, "disagree": 0}, "mean_difference": 2.65, "mean_absolute_difference_as_percent_of_the_mean_size": 3.3, "mean_absolute_difference_in_changes_between_members_as_percent_of_their_mean_size": 7.5}, "r²SCAN-D4 against ωB97M-V": {"on_each_member's_sign": {"agree": 4, "disagree": 0}, "on_each_pair's_order": {"agree": 6, "disagree": 0}, "mean_difference": -6.97, "mean_absolute_difference_as_percent_of_the_mean_size": 8.8, "mean_absolute_difference_in_changes_between_members_as_percent_of_their_mean_size": 8.8}, "LC-ωPBE-D3(BJ) against ωB97M-V": {"on_each_member's_sign": {"agree": 4, "disagree": 0}, "on_each_pair's_order": {"agree": 6, "disagree": 0}, "mean_difference": 3.47, "mean_absolute_difference_as_percent_of_the_mean_size": 4.4, "mean_absolute_difference_in_changes_between_members_as_percent_of_their_mean_size": 5.7}, "CCSD(T) against ωB97M-V": {"on_each_member's_sign": {"agree": 4, "disagree": 0}, "on_each_pair's_order": {"agree": 6, "disagree": 0}, "mean_difference": 11.1, "mean_absolute_difference_as_percent_of_the_mean_size": 14.0, "mean_absolute_difference_in_changes_between_members_as_percent_of_their_mean_size": 9.6}, "ωB97M-V in C-PCM against ωB97M-V": {"on_each_member's_sign": {"agree": 4, "disagree": 0}, "on_each_pair's_order": {"agree": 6, "disagree": 0}, "mean_difference": 10.9, "mean_absolute_difference_as_percent_of_the_mean_size": 13.8, "mean_absolute_difference_in_changes_between_members_as_percent_of_their_mean_size": 20.5}}}, {"quantity": "the path's highest free energy above the separate reactants at 25 °C, in kJ/mol", "methods_and_checks": ["Each cluster is a free molecule, whose name gives the bond that breaks after a dash, or as atoms 1 and 2 of its SMILES, and one step's rate isn't a film's etch rate. The functionals' values are def2-TZVPD single points by PySCF 2.15.1, in SMD water unless another continuum is named, on B3LYP-D4's structures, which a learned potential proposed, and with B3LYP-D4's vibrations. Any CCSD(T) is Psi4 1.11's DLPNO, with MP2's correction to the basis limit and ωB97M-V's solvation. The separate reactants are the cluster alone, and the etchant with its waters, each at 1 mol/L but for water, which is pure. Every method's barrier is along the path whose top is the lowest found by ωB97M-V, though it may start from a minimum beside that path, and every method's highest free energy is on that same path, which needn't be the lowest by the other methods. These calculations missed their check against measurements. ωB97M-V's barriers are 13 kJ/mol (17%) off on average for molecules in water, and order 49 of 53 clearly different pairs rightly, but its differences are about as far off as the measured ones are large. Against films' etch rates it's 27 kJ/mol (30%) off for Si, Ge and their compounds, and 44 (54%) too low for metals' oxides. It orders only 24 of 35 clear pairs of films rightly, and wrongly makes nitride faster than silica in dilute HF, and Ge slower than Si in H₂O₂."], "members": [{"member": "Si(OH)₃–OSiH₃", "ωB97M-V": 56.7, "PBE0-D3(BJ)": 58.3, "r²SCAN-D4": 49.1, "LC-ωPBE-D3(BJ)": 59.0, "CCSD(T)": 66.8, "ωB97M-V in C-PCM": 67.5}, {"member": "Si(CH₃)(OH)₂–OSiH₃", "ωB97M-V": 71.5, "PBE0-D3(BJ)": 73.4, "r²SCAN-D4": 64.2, "LC-ωPBE-D3(BJ)": 76.1, "CCSD(T)": 80.8, "ωB97M-V in C-PCM": 76.5}, {"member": "Si(CH₃)₂(OH)–OSiH₃", "ωB97M-V": 82.6, "PBE0-D3(BJ)": 84.2, "r²SCAN-D4": 73.8, "LC-ωPBE-D3(BJ)": 85.0, "CCSD(T)": 93.3, "ωB97M-V in C-PCM": 95.1}, {"member": "Si(CH₃)₃–OSiH₃", "ωB97M-V": 106.4, "PBE0-D3(BJ)": 111.9, "r²SCAN-D4": 102.2, "LC-ωPBE-D3(BJ)": 111.0, "CCSD(T)": 120.6, "ωB97M-V in C-PCM": 121.8}], "agreement": {"margin": 4.0, "all methods": {"on_each_member's_sign": {"agree": 4, "disagree": 0}, "on_each_pair's_order": {"agree": 6, "disagree": 0}}, "PBE0-D3(BJ) against ωB97M-V": {"on_each_member's_sign": {"agree": 4, "disagree": 0}, "on_each_pair's_order": {"agree": 6, "disagree": 0}, "mean_difference": 2.65, "mean_absolute_difference_as_percent_of_the_mean_size": 3.3, "mean_absolute_difference_in_changes_between_members_as_percent_of_their_mean_size": 7.5}, "r²SCAN-D4 against ωB97M-V": {"on_each_member's_sign": {"agree": 4, "disagree": 0}, "on_each_pair's_order": {"agree": 6, "disagree": 0}, "mean_difference": -6.97, "mean_absolute_difference_as_percent_of_the_mean_size": 8.8, "mean_absolute_difference_in_changes_between_members_as_percent_of_their_mean_size": 8.8}, "LC-ωPBE-D3(BJ) against ωB97M-V": {"on_each_member's_sign": {"agree": 4, "disagree": 0}, "on_each_pair's_order": {"agree": 6, "disagree": 0}, "mean_difference": 3.47, "mean_absolute_difference_as_percent_of_the_mean_size": 4.4, "mean_absolute_difference_in_changes_between_members_as_percent_of_their_mean_size": 5.7}, "CCSD(T) against ωB97M-V": {"on_each_member's_sign": {"agree": 4, "disagree": 0}, "on_each_pair's_order": {"agree": 6, "disagree": 0}, "mean_difference": 11.1, "mean_absolute_difference_as_percent_of_the_mean_size": 14.0, "mean_absolute_difference_in_changes_between_members_as_percent_of_their_mean_size": 9.6}, "ωB97M-V in C-PCM against ωB97M-V": {"on_each_member's_sign": {"agree": 4, "disagree": 0}, "on_each_pair's_order": {"agree": 6, "disagree": 0}, "mean_difference": 10.9, "mean_absolute_difference_as_percent_of_the_mean_size": 13.8, "mean_absolute_difference_in_changes_between_members_as_percent_of_their_mean_size": 20.5}}}, {"quantity": "the free energy of the whole reaction with the neutral reagent, between separate molecules with no explicit water at 25 °C, in kJ/mol", "methods_and_checks": ["Each cluster is a free molecule, whose name gives the bond that breaks after a dash, or as atoms 1 and 2 of its SMILES, and one step's rate isn't a film's etch rate. The functionals' values are def2-TZVPD single points by PySCF 2.15.1, in SMD water unless another continuum is named, on B3LYP-D4's structures, which a learned potential proposed, and with B3LYP-D4's vibrations. Any CCSD(T) is Psi4 1.11's DLPNO, with MP2's correction to the basis limit and ωB97M-V's solvation. The separate reactants are the cluster alone, and the etchant with its waters, each at 1 mol/L but for water, which is pure.", "Against eight measured equilibria, ωB97M-V's net reactions are 28 kJ/mol (109%) too favourable for the four in which HF replaces a borate's OH, and 6 (47%) off on average for the rest.", "Against the NBS tables (Wagman et al., J. Phys. Chem. Ref. Data 11, Suppl. 2, 1982), ωB97M-V in SMD hydrates a lone HF 14 kJ/mol (43%) too weakly, and a water 4 kJ/mol (16%) too strongly, which by itself makes the side with HF too high."], "members": [{"member": "Si(OH)₃–OSiH₃", "ωB97M-V": -29.5, "PBE0-D3(BJ)": -27.8, "r²SCAN-D4": -32.4, "LC-ωPBE-D3(BJ)": -26.5, "CCSD(T)": -28.0, "ωB97M-V in C-PCM": -26.4}, {"member": "Si(CH₃)(OH)₂–OSiH₃", "ωB97M-V": -34.7, "PBE0-D3(BJ)": -32.7, "r²SCAN-D4": -36.9, "LC-ωPBE-D3(BJ)": -32.0, "CCSD(T)": -32.4, "ωB97M-V in C-PCM": -31.3}, {"member": "Si(CH₃)₂(OH)–OSiH₃", "ωB97M-V": -35.9, "PBE0-D3(BJ)": -33.6, "r²SCAN-D4": -38.2, "LC-ωPBE-D3(BJ)": -32.8, "CCSD(T)": -33.4, "ωB97M-V in C-PCM": -32.7}, {"member": "Si(CH₃)₃–OSiH₃", "ωB97M-V": -36.6, "PBE0-D3(BJ)": -34.0, "r²SCAN-D4": -38.8, "LC-ωPBE-D3(BJ)": -33.3, "CCSD(T)": -33.9, "ωB97M-V in C-PCM": -33.4}], "agreement": {"margin": 4.0, "all methods": {"on_each_member's_sign": {"agree": 4, "disagree": 0}, "on_each_pair's_order": {"agree": 3, "disagree": 0, "too_close_to_tell": 3}}, "PBE0-D3(BJ) against ωB97M-V": {"on_each_member's_sign": {"agree": 4, "disagree": 0}, "on_each_pair's_order": {"agree": 3, "disagree": 0, "too_close_to_tell": 3}, "mean_difference": 2.15, "mean_absolute_difference_as_percent_of_the_mean_size": 6.3, "mean_absolute_difference_in_changes_between_members_as_percent_of_their_mean_size": null}, "r²SCAN-D4 against ωB97M-V": {"on_each_member's_sign": {"agree": 4, "disagree": 0}, "on_each_pair's_order": {"agree": 3, "disagree": 0, "too_close_to_tell": 3}, "mean_difference": -2.4, "mean_absolute_difference_as_percent_of_the_mean_size": 7.0, "mean_absolute_difference_in_changes_between_members_as_percent_of_their_mean_size": null}, "LC-ωPBE-D3(BJ) against ωB97M-V": {"on_each_member's_sign": {"agree": 4, "disagree": 0}, "on_each_pair's_order": {"agree": 3, "disagree": 0, "too_close_to_tell": 3}, "mean_difference": 3.03, "mean_absolute_difference_as_percent_of_the_mean_size": 8.9, "mean_absolute_difference_in_changes_between_members_as_percent_of_their_mean_size": null}, "CCSD(T) against ωB97M-V": {"on_each_member's_sign": {"agree": 4, "disagree": 0}, "on_each_pair's_order": {"agree": 3, "disagree": 0, "too_close_to_tell": 3}, "mean_difference": 2.25, "mean_absolute_difference_as_percent_of_the_mean_size": 6.6, "mean_absolute_difference_in_changes_between_members_as_percent_of_their_mean_size": null}, "ωB97M-V in C-PCM against ωB97M-V": {"on_each_member's_sign": {"agree": 4, "disagree": 0}, "on_each_pair's_order": {"agree": 3, "disagree": 0, "too_close_to_tell": 3}, "mean_difference": 3.23, "mean_absolute_difference_as_percent_of_the_mean_size": 9.4, "mean_absolute_difference_in_changes_between_members_as_percent_of_their_mean_size": null}}}]}